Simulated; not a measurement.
{"formula": "Ba6AuBi2I3", "space_group": "C2/m", "property": "relaxed structure and formation energy", "method": {"name": "r²SCAN+rVV10", "program": "our DFT code", "known_error": "On compounds with a large volume per atom in our tests, it missed measured formation enthalpies by 0.06 eV per atom and volumes by 1.7% on average. Its competing phases and elements may have used any of our builds. Put on one zero, their energies agreed within 0.13 meV per atom in nine of ten, but about one magnetic run in fifty ended in another state."}, "notes": ["A learned potential took the relaxation's first steps, and DFT finished it. No distortion of lower symmetry was looked for, except any that an order of spins or orbitals brings, so the crystal may be unstable against one.", "The values with spin–orbit coupling rest on a further run, with no atom moved and the spins started along c. All the others leave it out. In our tests on six compounds, our DFT code and VASP differed by 0.01 eV per atom on average in the coupling's effect on the formation energy.", "The hull is built from a list of measured and predicted phases of these elements, in the same method. Most of those were relaxed by a learned potential and then loosely by DFT, which in a few left the potential's cell as it was.", "In our tests the cohesive energies of 22 transition metals missed by 0.4 eV per atom on average, and a compound carries its elements' errors in proportion.", "Without spin–orbit coupling, which lowers free atoms of Tl, Pb, Bi and Po, the cohesive energy is too high.", "A label such as Ba1 counts that element's sites, in the structure's order.", "The formation energy is relative to bcc Ba, fcc Au, rhombohedral Bi and solid I₂.", "Our list of phases has no other structure of this formula, so none was compared.", "Its gap is called direct or indirect in the zone of the magnetic cell, which is twice as large as the crystal's primitive cell and folds its bands.", "Its band edges weren't searched for again with spin–orbit coupling, so its gap with that may be too wide. Its two gaps alone don't show whether spin–orbit coupling has inverted the bands.", "Without spin–orbit coupling, the gap in r²SCAN+rVV10 of a compound of Pb, Bi or Po can be far wider than the real one, as it is in PbTe and Bi₂Te₃.", "r²SCAN+rVV10 can choose the wrong magnetic order, or give one to a crystal that really has none."], "values": {"formation_energy_eV_per_atom": -1.428, "energy_above_hull_meV_per_atom": 29, "cohesive_energy_eV_per_atom": 3.65, "band_gap_eV": 0.06, "gap_is_direct": false, "least_direct_gap_eV": 0.26, "density_g_per_cm3": 5.67, "volume_Å3_per_atom": 44.43, "magnetic_order": "antiferromagnetic", "kind_of_order_is_decided_in_this_method": true, "net_moment_μB_per_formula_unit": 0.0, "formation_energy_with_spin_orbit_eV_per_atom": -1.418, "band_gap_with_spin_orbit_eV": 0.08, "dimensions_of_bonding": 3, "is_polar": false, "nearest_neighbours_Å": {"Ba–Au": 3.16, "Ba–Bi": 3.42, "Ba–I": 3.66}, "neighbours": {"Ba1": "1 Au at 3.16 Å, 2 Bi at 3.45 Å and 3 I (2 at 3.70 and 1 at 3.71 Å)", "Ba2": "3 Bi (2 at 3.45 and 1 at 3.47 Å) and 3 I (1 at 3.66 and 2 at 3.68 Å)", "Ba3": "2 Au at 3.40 Å, 1 Bi at 3.42 Å and 3 I (1 at 3.67 and 2 at 3.72 Å)", "Au": "6 Ba (2 at 3.16 and 4 at 3.40 Å) [octahedron, angles 85 to 95°]", "Bi": "6 Ba (1 at 3.42, 4 at 3.45 and 1 at 3.47 Å) [octahedron, angles 84 to 96°]", "I1 and I2": "6 Ba at 3.66 to 3.72 Å [IBa₆ octahedron, angles 79 to 101°]"}, "lowest_mixture_of_other_formulas": [{"formula": "Ba2BiI", "space_group": "R-3m", "share_of_atoms": 0.667, "formation_energy_eV_per_atom": -1.581, "structure_is_from": "OQMD"}, {"formula": "Ba2AuI", "space_group": "R-3m", "share_of_atoms": 0.333, "formation_energy_eV_per_atom": -1.208, "structure_is_from": "OQMD"}], "energy_above_that_mixture_meV_per_atom": 29}, "structure": {"cell": {"a": 21.787, "b": 5.016, "c": 10.098, "beta": 104.92}, "sites": [["Ba", "4i", 0.1501, 0, 0.0905], ["Ba", "4i", 0.1733, 0, 0.5709], ["Ba", "4i", 0.5004, 0, 0.7729], ["Au", "2a", 0, 0, 0], ["Bi", "4i", 0.338, 0, 0.669], ["I", "2c", 0, 0, 0.5], ["I", "4i", 0.3261, 0, 0.1618]], "relaxed_in": "r²SCAN+rVV10", "before_relaxation": {"source": "a calculated one from the Alexandria database", "space_group": "C2/m", "cell": {"a": 22.271, "b": 5.044, "c": 10.322, "beta": 105.65}, "sites": [["Ba", "4i", 0.1543, 0, 0.0918], ["Ba", "4i", 0.1731, 0, 0.5671], ["Ba", "4i", 0.4989, 0, 0.7747], ["Au", "2a", 0, 0, 0], ["Bi", "4i", 0.3372, 0, 0.6714], ["I", "2c", 0, 0, 0.5], ["I", "4i", 0.3281, 0, 0.1659]]}}, "notes_on_the_results": {"notes": ["Through its 3 I, each Ba shares edges with 3 Ba, and corners with 9 Ba (Ba–I–Ba 79 to 180°). That count leaves out Au and Bi."]}, "run_times": {"relaxation_and_ground_state": ["The learned potential PET-MAD, first guess at the structure, which DFT may not use (12 atoms): 11 s on 4 vCPUs (AMD EPYC).", "Our DFT code, r²SCAN+rVV10 single point (12 atoms, 20 k-points, spin-polarised): 37 s on 4 vCPUs (Intel Xeon).", "Our DFT code, r²SCAN+rVV10 single point, 9 runs (light settings): from 12 s (12 atoms, 80 k-points, spin-polarised) to 2.9 min (24 atoms, 40 k-points, spin-polarised) on 16 vCPUs (Intel Xeon), summing to 9.7 min.", "Our DFT code, r²SCAN+rVV10 relaxation, 7 runs: from 32 s (12 atoms, 200 k-points, 2 steps) to 2.5 min (24 atoms, 48 k-points, spin-polarised, 6 steps) on 16 vCPUs (Intel Xeon), summing to 11 min.", "Our DFT code, r²SCAN+rVV10 single point with band energies, 3 runs (24 atoms, spin-polarised): from 69 s (36 k-points, bands at 10 k-points) to 5.7 min (96 k-points, bands at 155 k-points) on 16 vCPUs (Intel Xeon), summing to 11 min.", "Our DFT code, r²SCAN+rVV10+SOC single point with band energies (24 atoms, 36 k-points, bands at 10 k-points): 6.4 min on 16 vCPUs (Intel Xeon).", "Together these used 10 vCPU-hours."]}}